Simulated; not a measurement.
{"formula": "Ti3V3Sn2", "space_group": "R32", "property": "Mössbauer parameters", "of": {"nucleus": "119Sn"}, "method": {"name": "r²SCAN", "program": "dft", "known_error": "In our tests its isomer shifts missed 27 measured ones by 0.12 mm/s on average, and its splittings were typically a quarter off, and too large for tin(II)."}, "notes": ["The parameters are for atoms at rest. Velocities are for the γ ray of 23.87 keV. The splitting has the sign of eQVzz, for the excited level's tabulated quadrupole moment Q of −132 mb (Stone, IAEA, INDC(NDS)-0833, 2021).", "The hyperfine field rests on the calculated magnetic order, leaves out its orbital and dipolar parts, and isn't given as a value. At Sb in Pd₂MnSb it was 15% too large (Phys. Rev. C 13, OSTI 7362589).", "The isomer shift is against CaSnO₃ or SnO₂, from the density at the nucleus by a straight line that is fitted to the measured shifts of 27 sites. How well it ranks similar crystals hasn't been tested.", "Spin–orbit coupling is left out, which can move the gradients at and beside Sn. In our tests it moved some heavy elements' by next to nothing, and Bi's in Bi₂Se₃ by over half.", "The gradients are those of the magnetic state, whose order, uneven filling of the orbitals or slight distortion can give a site a gradient or an asymmetry that the structure's symmetry forbids.", "A range runs over a site's atoms, which the magnetic state makes differ.", "The remaining notes are on the crystal's structure and ground state.", "r²SCAN can give a metal moments that are too large, or that the real one lacks, and can choose the wrong order.", "r²SCAN's large moments on V made several metals' volumes over 5% too large in our tests."], "caution": "The crystal's structure or ground state is in some doubt; see the notes after the results.", "values": {"sites": {"Sn": {"isomer_shift_mm_per_s": 1.47, "quadrupole_splitting_mm_per_s": {"from": -0.17, "to": 0.09}, "Vzz_1e21_V_per_m2": {"from": -1.08, "to": 2.02}, "asymmetry": 0, "Vzz_axis": "along c", "contact_hyperfine_field_T": null}}}, "structure": {"cell": {"a": 7.318, "c": 8.754}, "sites": [["Ti", "9d", 0.254, 0, 0], ["V", "9e", 0.7411, 0, 0.5], ["Sn", "6c", 0, 0, 0.255]], "relaxed_in": "r²SCAN", "starting_structure": "a calculated one from the Open Quantum Materials Database"}, "ground_state": {"method": "r²SCAN", "program": "dft", "energy_above_hull_meV_per_atom": 102, "magnetic_order": "antiferromagnetic"}, "notes_on_the_results": {"notes": ["At Sn the calculation gives a contact hyperfine field of size 19.7 T.", "By Löwdin's projections, Sn's valence shell holds 1.36 s and 3.46 p electrons, of which the p orbital along the axis of Vzz holds 1.15 electrons, and the two across it 1.16 each on average. These counts move charge from anions to cations, so they compare only between sites with like neighbours, and to about 0.03 electron. In our tests an imbalance of under 0.2 electron followed the gradient poorly. In a few test crystals an s electron was worth about +3.6 mm/s of shift, and a p electron −0.4.", "The remaining notes are on the crystal's structure and ground state.", "In its magnetic order, a distortion shifts atoms by up to 0.05 Å, which is averaged out in the structure that is given."]}, "run_times": {"this_property": ["r²SCAN single point with electric field gradients, 2 runs (32 atoms, spin-polarised): 1.9 min (108 k-points) and 2.8 min (196 k-points) on 16 vCPUs (AMD EPYC).", "r²SCAN single point (32 atoms, 200 k-points, spin-polarised): 4.0 min on 16 vCPUs (AMD EPYC).", "Together these used 2.3 vCPU-hours."]}}